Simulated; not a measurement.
{"formula": "V6Au", "space_group": "R-3", "property": "electric field gradients and quadrupole couplings", "method": {"name": "r²SCAN", "program": "dft", "known_error": "These runs use's own PAW data, which differ from the ground state's."}, "notes": ["The gradients are for atoms at rest. Vzz is the tensor's principal value of largest size. A coupling is the size of eQVzz/h, for the isotope's tabulated quadrupole moment Q (Stone, IAEA, INDC(NDS)-0833, 2021).", "Spin–orbit coupling is left out, which can move the gradients at and beside Au. In our tests it moved some heavy elements' by next to nothing, and Bi's in Bi₂Se₃ by over half."], "caution": "Some of these results are doubtful; see the notes after them.", "values": {"sites": {"V": {"Vzz_1e21_V_per_m2": 3.66, "asymmetry": 0.26, "isotope": "51V", "quadrupole_coupling_size_MHz": 4.61, "highest_NQR_line_MHz": 0.981}, "Au": {"Vzz_1e21_V_per_m2": 3.73, "asymmetry": 0.0, "Vzz_axis": "along c (towards a neighbouring Au)", "isotope": "197Au", "quadrupole_coupling_size_MHz": 49.4, "highest_NQR_line_MHz": 24.7}}}, "structure": {"cell": {"a": 11.218, "c": 2.658}, "sites": [["V", "18f", 0.0513, 0.2484, 0.6487], ["Au", "3a", 0, 0, 0]], "relaxed_in": "r²SCAN", "starting_structure": "a guess, made by putting other elements into another crystal's structure, and relaxing or resizing it with learned potentials"}, "ground_state": {"method": "r²SCAN", "program": "dft", "energy_above_hull_meV_per_atom": 17, "magnetic_order": "none"}, "notes_on_the_results": {"notes": ["By Löwdin's projections in the DFT code, Au's d orbitals hold 9.51 electrons, and dxy + dx²−y² − (dxz + dyz)/2 − dz² is −0.03, with z along the axis of Vzz. These counts move charge from anions to cations, so they compare only between sites with like neighbours, and to about 0.03 electron. A positive imbalance makes Vzz more positive, but uneven p orbitals, which aren't counted, often outweigh it.", "The gradient at Au is less sure than the known error says. Those of linear gold(I) were 11 to 38% too small, and those of square-planar gold(III) up to 1.9 mm/s off, most of all where the measured one is near zero.", "At V, a coarser mesh of k-points may change the gradient by up to a quarter, or by 0.04 × 10²¹ V/m² where it is small."]}, "run_times": {"this_property": ["r²SCAN single point with electric field gradients (7 atoms, 5,103 k-points): 1.8 min on 4 vCPUs (Intel Xeon).", "r²SCAN single point with electric field gradients on a coarser k-mesh as a check (7 atoms, 2,160 k-points): 54 s on 4 vCPUs (Intel Xeon).", "r²SCAN single point (7 atoms, 1,000 k-points): 22 s on 4 vCPUs (AMD EPYC).", "Together these used 12 vCPU-minutes."]}}